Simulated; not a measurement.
{"formula": "CuHg2AlS4", "space_group": "I-4", "property": "point defect", "of": {"defect": "Mg on Cu's site"}, "method": {"name": "HSE06 supercell at one k-point, with the atoms held where r²SCAN left them after a search in PBEsol, and corrected for its size", "program": "VASP 6.6.1, with our DFT code for the band gap and the permittivities, and pydefect 0.10.1 for the correction"}, "notes": ["Charges from +1 to −1 were calculated, in a supercell of 48 atoms whose images lie 10.5 Å apart. There, at one mean-value k-point, away from Γ, VASP relaxed eight defect structures with PBEsol, and then, with r²SCAN, the best at each charge that the defect held. A relaxation stops, often at its first step in the second functional, once it is predicted to gain under 4 meV more in the first or 8 meV in the second, and that gain is counted. One that runs out of steps may have up to 50 meV left. The size correction (after Kumagai and Oba) uses a static permittivity of 14.1 to 19.0 by axis, from our DFT code's perturbation theory with r²SCAN. That functional gives this crystal a direct gap of only 0.50 eV, so the permittivity is a rough one, from a coarse k-mesh that avoids the points of high symmetry.", "Only the nearest neighbours are listed, so longer bonds may be left out.", "A shallow level's depth isn't the hybrid's own, since the model takes its mass and permittivity from the study in r²SCAN.", "The remaining notes are on the crystal's structure and ground state.", "r²SCAN puts Cu's and Ag's filled d levels too high, so such a compound's gap is typically 0.6 to 1.1 eV too narrow, and can close."], "caution": "Some of these results are doubtful; see the notes after them.", "structure": {"cell": {"a": 5.648, "c": 10.938}, "sites": [["Cu", "2a", 0, 0, 0], ["Hg", "2b", 0, 0, 0.5], ["Hg", "2c", 0, 0.5, 0.25], ["Al", "2d", 0, 0.5, 0.75], ["S", "8g", 0.2057, 0.2531, 0.8745]], "relaxed_in": "r²SCAN", "starting_structure": "a calculated one from the Alexandria database"}, "values": {"host_band_gap_eV": 1.33, "stable_charges": [1, 0], "transition_levels": [{"charges": "+1/0", "above_valence_band_eV": 1.33, "below_conduction_band_eV": 0.0, "kind": "shallow donor"}]}, "ground_state": {"method": "r²SCAN", "program": "our DFT code", "energy_above_hull_meV_per_atom": 16, "magnetic_order": "none"}, "notes_on_the_results": {"notes": ["VASP then ran HSE06 on two of the defect's structures and on the perfect cell, with the atoms held. Those are the states that were stable in r²SCAN or might become so, and the hybrid hasn't tested any other charge. The valence-band top is the perfect cell's highest level, moved by r²SCAN's step from its k-point to the true top, and the gap of 1.3 eV is HSE06's by our DFT code. These values leave out spin–orbit coupling, which narrows the ground state's gap by 0.03 eV.", "As the Fermi level rises through the gap, the defect's charge goes from +1 to 0. (+1/0) is shallow: no deeper state of its electron was found, and a hydrogen-like model with a calculated band mass of 0.14 free-electron masses binds it by under 0.01 eV. No negative state was found to be stable in the gap.", "Counting from the valence-band top, the study from r²SCAN's energies, in the same gap, has (+1/0) shallow, under 0.01 eV from the conduction-band bottom by a hydrogen-like model.", "At a charge of +1, it has 4 S at 2.41 Å, where Cu had 4 S at 2.30 Å.", "In HSE06 some of the charge is in a band at a charge of 0, so that state is left out.", "At a charge of −1 the extra electrons spread widely from each of the search's usual starting structures that settled in PBEsol, whose conduction band lies too low. So two distorted starting structures were relaxed again at a k-point where that band lies 0.50 eV higher. The lowest structure that kept those electrons localised was relaxed in r²SCAN at the usual k-point, and kept them there too.", "These further numbers aren't settled. A state at a charge of 0 isn't counted, since some of the charge is in a band. If it is counted, then by HSE06's own states, at +1 and 0, (+1/0) lies 0.79 eV inside the conduction band. The energy of so spread an electron depends on the cell. At its one k-point, the perfect crystal's lowest empty level lies 1.00 eV above the conduction-band bottom, and the electron gains up to 0.12 eV by exchange with itself."], "on_the_method": {"known_error": "Twenty donors' levels were 0.13 eV from measured ones on average, but the eight deeper than 0.1 eV were 0.3 off and the worst 1.2."}}, "run_times": {"this_property": ["Our DFT code, r²SCAN single point (8 atoms, 4×4×4 k-mesh): 11 s on 4 vCPUs (Intel Xeon Platinum 8259CL).", "Our DFT code, HSE06 single point with band energies (8 atoms, 5×5×5 k-mesh, bands at 1 k-point): 36 s on 16 vCPUs (AMD EPYC).", "Our DFT code, r²SCAN single point with band energies (8 atoms, 5×5×5 k-mesh, bands at 4 k-points): 7 s on 4 vCPUs (Intel Xeon).", "Our DFT code, r²SCAN DFPT permittivity and Born charges with their ground state (8 atoms, 4×4×4 k-mesh): 10 min on 4 vCPUs (Intel Xeon Platinum 8259CL).", "Our DFT code, r²SCAN DFPT Γ-point phonons with their ground state (8 atoms, 4×4×4 k-mesh): 30 min on 4 vCPUs (Intel Xeon Platinum 8259CL).", "pydefect, finite-size charge corrections, 10 runs: 2 to 4 s each on 4 vCPUs, summing to 27 s.", "Its runs, timed or not, include those on the perfect crystal, and the semilocal search for the defect's structures."]}}